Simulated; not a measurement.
{"material": "amorphous SiO₂/largely crystalline HfO₂ with an oxide layer of 75% Ga and 25% Mo", "family": "dipole layers between amorphous silica and largely crystalline hafnia", "design": {"dopant": "Mo", "codopant": "Ga", "share": 75}, "added_cations_1e14_per_cm2": {"Ga": 5.44, "Mo": 1.81}, "method": "Learned potentials made this structure. NEP89 quenched the two films, and PET-MAD relaxed them, and then, with every mass set to 25 u, melted the middle of the stack at 5000 K, held it at 3200 K for 4.5 ps, cooled it to 1400 K in 9 ps and then to 100 K, and relaxed it. r²SCAN at 500 eV (PAW, Γ point, dipole correction) then relaxed it for up to 12 steps, towards 0.12 eV/Å. Atoms tagged 0 stayed where the potentials put them, and those tagged 2 moved as one body. The undoped stacks' and crystalline oxides' values were calculated beforehand in the DFT code, with the same PAW files. A threshold shift is the vacuum step of a blank, which is the same stack with a layer of HfO₂, less this stack's.", "check_against_measurements": "This method missed its check: for six elements, differences between mean shifts were 0.32 V off, where 0.25 was allowed and predicting no change gives 0.44. That supports a large change's direction, and not its size. The other quantities are unchecked. No measured shift was compared for Ga. No measured shift was compared for Mo.", "limits": "There is no silicon channel, gate metal or fixed charge, and the layer was put at the interface by hand. The potentials have no explicit long-range electrostatics. PET-MAD's energies favour large dipoles more than r²SCAN's do, so it probably exaggerates differences between layers. The slab's free faces can set its gap. The melt's height is fixed by an assumed volume for each oxide, which the added thickness mostly repeats.", "note": "This is one small glass. Its step scatters from glass to glass by 0.6 to 1.2 V, depending on the layer, so only the mean of many is a prediction. A state's shares are as the DFT code divides it among the atoms, and another division would give other shares.", "zero_of_the_shifts": "The blank only adds HfO₂ to HfO₂, which should shift nothing, yet its vacuum step lies 0.26 ± 0.05 V from that of the stack with no layer, for an unknown cause. So the zero of these shifts is unsure by about that much, and those from the blank were mostly more negative than the measured ones.", "threshold_shift_of_all_cells_V": {"mean": 0.204, "standard_error": 0.068, "cells": 126, "mean_from_the_stack_with_no_layer": 0.467}, "r2SCAN": {"vacuum_step_hafnia_less_silica_eV": -1.629, "slab_gap_eV": 2.519, "highest_filled_state_shares": {"O": 0.95, "Si": 0.0, "Hf": 0.05, "Mo": 0.0, "Ga": 0.0}, "lowest_empty_state_shares": {"O": 0.4, "Si": 0.0, "Hf": 0.02, "Mo": 0.56, "Ga": 0.02}, "threshold_shift_V": -0.228, "largest_force_left_eV_per_angstrom": 0.094, "dopants": {"Ga": {"effective_coordination_number": 4.0, "oxygen_bond_angstrom": 1.852, "share_of_its_oxygens_on_Si": 0.15, "share_of_its_oxygens_on_Hf": 0.5}, "Mo": {"effective_coordination_number": 3.93, "oxygen_bond_angstrom": 1.77, "share_of_its_oxygens_on_Si": 0.12, "share_of_its_oxygens_on_Hf": 0.25}}, "Si_O_Si_bridges": 45, "oxygens_on_one_Si": 6, "O_O_bonds": 0}, "structure_from_the_learned_potentials": {"cell_angstrom": [10.5, 10.5, 29.0], "elements": "O O Si O Si O O O O O Si Si O O O O O O O Si O O Si O O O O O Si O O O O Si O Si O Si O O Si O O O Si O O O Si O Si Si Si Si Si O O O O O O O O O Si Si Si Si O Si O Si Hf O O O Hf Hf O O O O O O Hf Hf O O O O O O O O O O O O O O O Hf Hf O O Hf Hf O O Hf Hf O O O Hf O O Hf Hf Hf O Hf O O O O O Hf O O Hf Hf O Hf O O O O Hf Hf O O Hf Hf Mo O O Ga O O O O O Ga Mo O Ga O Ga O Ga Ga O O O O O", "tags": "00010011011110000011101100110101000001010110010010111111110011111000000011221221212122212111122122222211211112222122112211212112221121111212111211111111111111111111111", "positions_angstrom": [[3.497, 2.172, 6.188], [4.709, 10.22, 8.515], [0.591, 2.062, 8.55], [7.368, 2.552, 9.126], [2.102, 1.363, 6.198], [1.678, 7.81, 5.09], [0.96, 1.967, 10.111], [2.968, 3.224, 11.149], [9.574, 1.588, 8.206], [8.731, 0.971, 10.566], [6.027, 3.406, 9.066], [9.826, 5.05, 11.354], [5.411, 3.834, 10.474], [1.025, 2.388, 5.533], [9.637, 4.157, 6.281], [4.038, 8.484, 5.742], [7.383, 0.137, 8.157], [5.687, 0.768, 6.348], [3.176, 0.545, 10.52], [4.079, 4.42, 11.177], [10.332, 5.957, 10.124], [10.448, 8.305, 8.823], [4.528, 10.216, 10.158], [6.29, 6.669, 11.815], [1.365, 6.654, 7.471], [8.922, 6.267, 7.902], [8.242, 7.524, 10.157], [2.266, 7.772, 9.755], [2.509, 8.99, 5.848], [8.133, 8.324, 12.715], [2.26, 10.498, 5.323], [5.681, 0.44, 11.073], [4.19, 7.248, 8.119], [8.236, 1.189, 9.025], [9.948, 6.637, 5.556], [6.011, 10.142, 7.489], [7.526, 5.428, 5.861], [3.824, 7.33, 9.726], [5.747, 3.474, 6.263], [7.199, 0.193, 13.229], [4.978, 2.168, 6.803], [1.438, 4.083, 15.179], [8.705, 5.868, 12.181], [4.911, 2.234, 8.446], [9.001, 5.64, 6.41], [4.546, 8.592, 10.479], [5.216, 6.1, 6.223], [1.629, 1.094, 7.747], [0.237, 1.016, 13.35], [0.963, 3.523, 7.91], [8.39, 9.653, 13.576], [9.474, 7.036, 9.212], [6.238, 1.214, 12.425], [2.241, 1.745, 11.088], [7.808, 7.149, 11.688], [3.825, 5.861, 10.443], [4.357, 4.725, 12.767], [1.617, 1.231, 12.501], [6.573, 4.87, 8.316], [2.074, 9.091, 7.401], [9.714, 2.181, 12.834], [9.254, 3.651, 10.8], [7.214, 2.467, 12.029], [9.161, 4.215, 15.278], [8.742, 2.298, 11.55], [6.244, 4.941, 6.709], [4.938, 7.596, 6.751], [1.471, 7.997, 8.396], [6.199, 8.6, 7.023], [1.042, 6.544, 5.872], [1.518, 5.007, 5.588], [0.704, 3.779, 6.308], [9.802, 6.224, 19.462], [3.964, 10.33, 19.302], [6.38, 6.517, 22.094], [9.88, 3.994, 21.905], [6.135, 3.991, 19.549], [8.13, 5.402, 22.387], [8.125, 9.281, 23.84], [8.14, 10.479, 20.316], [6.38, 3.992, 21.903], [8.057, 5.45, 20.311], [2.879, 6.516, 22.096], [0.151, 8.905, 16.407], [4.629, 5.402, 22.386], [1.128, 0.154, 22.372], [8.133, 6.842, 23.907], [7.851, 2.739, 19.754], [9.879, 1.273, 22.086], [9.886, 10.147, 13.115], [4.39, 2.864, 19.479], [4.649, 6.333, 16.57], [4.543, 5.201, 20.324], [4.627, 9.282, 23.844], [4.629, 6.841, 23.91], [1.726, 0.511, 17.546], [6.376, 9.245, 21.891], [4.628, 4.028, 23.856], [9.88, 6.519, 22.085], [4.627, 1.586, 23.901], [9.88, 9.248, 21.889], [6.38, 7.991, 23.477], [2.783, 4.322, 19.643], [2.932, 8.22, 17.808], [2.879, 9.242, 21.89], [8.441, 8.198, 16.756], [2.566, 1.358, 19.079], [6.949, 3.847, 17.379], [6.114, 0.95, 17.891], [1.128, 5.402, 22.385], [9.88, 7.99, 23.472], [1.13, 4.028, 23.857], [1.129, 1.585, 23.903], [0.794, 7.888, 19.308], [2.879, 7.991, 23.477], [2.878, 1.269, 22.085], [0.517, 1.158, 14.915], [6.521, 7.34, 19.756], [9.879, 2.735, 23.485], [6.379, 2.734, 23.483], [10.07, 1.222, 19.177], [1.245, 7.378, 17.113], [8.128, 4.028, 23.859], [1.506, 2.678, 20.249], [2.877, 3.992, 21.901], [6.216, 5.823, 18.565], [2.22, 5.551, 17.75], [4.627, 0.153, 22.371], [1.124, 6.841, 23.907], [6.379, 1.269, 22.089], [9.917, 9.575, 19.77], [7.886, 1.072, 18.596], [8.129, 1.586, 23.905], [2.864, 8.636, 19.757], [1.39, 10.297, 20.231], [4.15, 3.571, 15.788], [8.634, 7.879, 19.766], [1.128, 9.28, 23.843], [10.018, 2.995, 20.01], [8.129, 0.156, 22.371], [4.904, 7.548, 14.166], [9.799, 4.236, 18.455], [0.011, 0.409, 16.668], [2.879, 2.735, 23.481], [0.079, 4.873, 14.426], [2.424, 7.556, 15.357], [8.951, 1.822, 16.921], [8.737, 3.631, 17.026], [0.404, 4.787, 12.578], [0.996, 5.291, 20.287], [9.0, 9.892, 17.921], [8.342, 9.389, 15.164], [2.366, 3.062, 17.999], [2.711, 4.163, 16.601], [4.129, 7.799, 15.757], [4.663, 9.438, 16.264], [5.274, 9.884, 17.976], [7.399, 6.761, 16.035], [5.64, 6.038, 13.353], [0.187, 6.475, 14.988], [4.929, 3.438, 14.202], [6.332, 5.375, 16.492], [5.077, 1.864, 13.331], [6.614, 8.575, 18.134], [6.195, 4.803, 14.596], [9.758, 6.725, 17.529], [4.643, 7.891, 20.101]]}, "structure_after_r2SCAN": {"cell_angstrom": [10.5, 10.5, 29.0], "elements": "O O Si O Si O O O O O Si Si O O O O O O O Si O O Si O O O O O Si O O O O Si O Si O Si O O Si O O O Si O O O Si O Si Si Si Si Si O O O O O O O O O Si Si Si Si O Si O Si Hf O O O Hf Hf O O O O O O Hf Hf O O O O O O O O O O O O O O O Hf Hf O O Hf Hf O O Hf Hf O O O Hf O O Hf Hf Hf O Hf O O O O O Hf O O Hf Hf O Hf O O O O Hf Hf O O Hf Hf Mo O O Ga O O O O O Ga Mo O Ga O Ga O Ga Ga O O O O O", "tags": "00010011011110000011101100110101000001010110010010111111110011111000000011221221212122212111122122222211211112222122112211212112221121111212111211111111111111111111111", "positions_angstrom": [[3.497, 2.172, 6.188], [4.709, 10.22, 8.515], [0.591, 2.062, 8.55], [7.371, 2.552, 9.118], [2.102, 1.363, 6.198], [1.678, 7.81, 5.09], [0.958, 1.954, 10.103], [2.97, 3.19, 11.112], [9.574, 1.588, 8.206], [8.727, 0.963, 10.56], [6.03, 3.403, 9.056], [9.896, 5.02, 11.298], [5.413, 3.815, 10.464], [1.025, 2.388, 5.533], [9.637, 4.157, 6.281], [4.038, 8.484, 5.742], [7.383, 0.137, 8.157], [5.687, 0.768, 6.348], [3.198, 0.518, 10.496], [4.073, 4.388, 11.156], [10.377, 5.92, 10.056], [10.448, 8.305, 8.823], [4.544, 10.182, 10.15], [6.382, 6.48, 11.699], [1.365, 6.654, 7.471], [8.922, 6.267, 7.902], [8.289, 7.504, 10.153], [2.268, 7.76, 9.75], [2.509, 8.99, 5.848], [8.048, 8.271, 12.695], [2.26, 10.498, 5.323], [5.729, 0.389, 11.024], [4.19, 7.248, 8.119], [8.236, 1.189, 9.025], [9.948, 6.637, 5.556], [6.011, 10.142, 7.489], [7.526, 5.428, 5.861], [3.821, 7.308, 9.725], [5.747, 3.474, 6.263], [7.205, 0.159, 13.217], [4.978, 2.168, 6.803], [1.604, 3.898, 14.983], [8.851, 5.876, 12.187], [4.911, 2.234, 8.446], [9.001, 5.64, 6.41], [4.554, 8.563, 10.479], [5.216, 6.1, 6.223], [1.629, 1.094, 7.747], [0.242, 0.942, 13.258], [0.963, 3.523, 7.91], [8.391, 9.603, 13.514], [9.503, 7.02, 9.197], [6.25, 1.158, 12.386], [2.257, 1.712, 11.05], [7.86, 7.078, 11.662], [3.814, 5.836, 10.436], [4.36, 4.661, 12.748], [1.628, 1.159, 12.438], [6.573, 4.87, 8.316], [2.074, 9.091, 7.401], [9.74, 2.154, 12.801], [9.229, 3.647, 10.783], [7.213, 2.438, 12.031], [9.304, 4.043, 15.129], [8.738, 2.291, 11.538], [6.244, 4.941, 6.709], [4.938, 7.596, 6.751], [1.471, 7.997, 8.396], [6.199, 8.6, 7.023], [1.042, 6.544, 5.872], [1.518, 5.007, 5.588], [0.704, 3.779, 6.308], [9.971, 6.027, 19.275], [4.114, 10.151, 19.131], [6.557, 6.323, 21.904], [10.057, 3.8, 21.715], [6.304, 3.802, 19.349], [8.307, 5.208, 22.197], [8.302, 9.087, 23.65], [8.32, 10.297, 20.143], [6.557, 3.798, 21.713], [8.23, 5.247, 20.118], [3.056, 6.322, 21.906], [0.264, 8.731, 16.216], [4.806, 5.208, 22.196], [1.305, -0.04, 22.182], [8.31, 6.648, 23.717], [8.015, 2.545, 19.572], [10.056, 1.079, 21.896], [9.865, 10.098, 12.99], [4.54, 2.678, 19.29], [4.798, 6.235, 16.388], [4.716, 5.01, 20.133], [4.804, 9.088, 23.654], [4.806, 6.647, 23.72], [1.887, 0.302, 17.361], [6.554, 9.051, 21.701], [4.805, 3.834, 23.666], [10.057, 6.325, 21.895], [4.804, 1.392, 23.711], [10.057, 9.054, 21.699], [6.557, 7.797, 23.287], [2.951, 4.12, 19.494], [3.104, 8.051, 17.614], [3.056, 9.048, 21.7], [8.596, 8.032, 16.604], [2.704, 1.171, 18.893], [7.087, 3.687, 17.222], [6.242, 0.807, 17.761], [1.305, 5.208, 22.195], [10.057, 7.796, 23.282], [1.307, 3.834, 23.667], [1.306, 1.391, 23.713], [0.96, 7.707, 19.12], [3.056, 7.797, 23.288], [3.055, 1.075, 21.895], [0.576, 1.048, 14.81], [6.676, 7.183, 19.589], [10.056, 2.541, 23.295], [6.556, 2.54, 23.293], [10.247, 1.025, 18.968], [1.394, 7.222, 16.925], [8.305, 3.834, 23.669], [1.663, 2.476, 20.1], [3.054, 3.798, 21.712], [6.374, 5.674, 18.386], [2.311, 5.402, 17.547], [4.804, -0.041, 22.181], [1.301, 6.647, 23.717], [6.556, 1.075, 21.899], [10.084, 9.378, 19.595], [8.025, 0.875, 18.423], [8.306, 1.392, 23.715], [3.024, 8.456, 19.567], [1.558, 10.113, 20.054], [4.325, 3.452, 15.754], [8.797, 7.69, 19.579], [1.305, 9.086, 23.653], [10.18, 2.786, 19.828], [8.306, -0.038, 22.182], [5.022, 7.462, 13.999], [9.959, 4.03, 18.274], [0.141, 0.224, 16.532], [3.056, 2.541, 23.291], [0.222, 4.704, 14.282], [2.548, 7.444, 15.177], [9.058, 1.634, 16.762], [8.867, 3.442, 16.856], [0.539, 4.691, 12.432], [1.171, 5.106, 20.103], [9.151, 9.707, 17.772], [8.423, 9.328, 15.098], [2.471, 2.892, 17.849], [2.809, 3.998, 16.452], [4.248, 7.699, 15.594], [4.801, 9.337, 16.09], [5.415, 9.735, 17.789], [7.558, 6.605, 15.873], [5.725, 5.919, 13.259], [0.341, 6.296, 14.866], [5.005, 3.347, 14.124], [6.462, 5.248, 16.362], [5.042, 1.78, 13.242], [6.761, 8.432, 17.983], [6.312, 4.671, 14.466], [9.915, 6.548, 17.362], [4.794, 7.71, 19.934]]}, "run_times": ["melt and quench of 2 cells with the learned potential PET-MAD, 64 runs (167 atoms): 2,276 to 6,122 s each on 4 vCPUs (AMD EPYC, Intel Xeon).", "r²SCAN relaxation, 128 runs (167 atoms): 87 to 890 s each on 16 vCPUs (AMD EPYC, Intel Xeon).", "HSE06 single point, 4 runs (167 atoms): 673 to 1,024 s each on 16 vCPUs (AMD EPYC, Intel Xeon)."]}